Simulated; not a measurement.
{"formula": "LiTi2N3", "space_group": "Immm", "property": "electric field gradients and quadrupole couplings", "method": {"name": "r²SCAN", "program": "dft", "known_error": "In our tests on 74 crystals, 83 quadrupole couplings of various elements lay typically 10% from the measured ones, and within 25% four times in five, though small ones can be far off."}, "notes": ["The gradients are for atoms at rest. Vzz is the tensor's principal value of largest size. A coupling is the size of eQVzz/h, for the isotope's tabulated quadrupole moment Q (Stone, IAEA, INDC(NDS)-0833, 2021). A site's number counts its element's sites in the structure's order."], "caution": "The crystal's structure or ground state is in some doubt; see the notes after the results.", "structure": {"cell": {"a": 2.976, "b": 4.119, "c": 9.091}, "sites": [["Li", "2a", 0, 0, 0], ["Ti", "4i", 0, 0, 0.3372], ["N", "2d", 0.5, 0, 0.5], ["N", "4j", 0.5, 0, 0.1857]], "relaxed_in": "r²SCAN", "starting_structure": "a calculated one from the Open Quantum Materials Database"}, "values": {"sites": {"Li": {"Vzz_1e21_V_per_m2": -0.127, "asymmetry": 0.17, "isotope": "7Li", "quadrupole_coupling_size_MHz": 0.123, "highest_NQR_line_MHz": 0.062}, "Ti": {"Vzz_1e21_V_per_m2": 1.59, "asymmetry": 0.34, "isotope": "49Ti", "quadrupole_coupling_size_MHz": 9.51, "highest_NQR_line_MHz": 2.01}, "N1": {"Vzz_1e21_V_per_m2": 1.12, "asymmetry": 0.63, "Vzz_axis": "along a", "isotope": "14N", "quadrupole_coupling_size_MHz": 0.555, "highest_NQR_line_MHz": 0.505}, "N2": {"Vzz_1e21_V_per_m2": -0.54, "asymmetry": 0.22, "Vzz_axis": "along a", "isotope": "14N", "quadrupole_coupling_size_MHz": 0.267, "highest_NQR_line_MHz": 0.215}}}, "ground_state": {"method": "r²SCAN", "program": "dft", "energy_above_hull_meV_per_atom": 0, "magnetic_order": "none"}, "notes_on_the_results": {"notes": ["By Löwdin's projections, N1's p orbital along the axis of Vzz holds 1.42 electrons, and the two across it 1.48 each on average; N2's p orbital along the axis of Vzz holds 1.45 electrons, and the two across it 1.42 each on average. These counts move charge from anions to cations, so they compare only between sites with like neighbours, and to about 0.03 electron. In our tests an imbalance of under 0.2 electron followed the gradient poorly.", "The remaining notes are on the crystal's structure and ground state.", "In r²SCAN, a gap as narrow as this crystal's is often half the real one, or less."]}, "run_times": {"this_property": ["r²SCAN single point with electric field gradients (6 atoms, 648 k-points): 9 s on 4 vCPUs (Intel Xeon).", "r²SCAN single point (6 atoms, 648 k-points): 9 s on 4 vCPUs (Intel Xeon).", "Together these used 72 vCPU-seconds."]}}